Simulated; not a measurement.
{"formula": "Cs8Ta6O19", "space_group": "I4/m", "property": "lattice thermal conductivity", "of": {"temperature_K": 600}, "method": {"name": "the phonons' Boltzmann equation with three-phonon, four-phonon and isotope scattering, and wave-like tunnelling between branches, on forces from r²SCAN", "program": "The DFT code, phono3py 4.13 and FourPhonon 1.3, with our own scripts for the force constants", "known_error": "In our test of r²SCAN near 300 K on 7 crystals with such strongly damped phonons, it was typically a factor of 1.4 from the measured value, and mostly too low."}, "notes": ["The conductivity is a mean over directions, for the perfect lattice as it is at 0 K, whether or not that survives to this temperature.", "The force constants were fitted to the forces in 44 randomly displaced supercells, with Born charges found by perturbation theory with r²SCAN.", "The strongest bonds set the cubic forces' share, which says little of a loosely held atom.", "The carriers' medians are weighted by the heat that each mode carries, and that of the free path needn't be the product of the other two. These medians follow whichever modes still carry the heat, so more scattering can raise them.", "Branches are counted from the lowest at each wavevector.", "The phonons' mesh has 150 wavevectors, and a listed mode's share of the heat is that of all its equivalent wavevectors together. The modes nearest Γ also stand for the longer waves that the mesh misses, so their shares, and those of the lowest frequencies, depend on the mesh. The four-phonon rates are sampled at random, so the lifetime and share of a mode that is scattered mostly that way can be far off.", "Tunnelling between branches is in the conductivity, and is left out of the shares of the heat and of the medians.", "An element's sites are numbered in the order in which the structure lists them.", "Wavevectors q are in the reciprocal axes of the conventional cell.", "The values leave out spin–orbit coupling.", "The remaining notes are on the crystal's structure and ground state.", "In a wide-gap oxide of Ti, V, Nb, Ta, Mo or W, the gap in r²SCAN is typically 0 to 15% below the measured edge of absorption, by our tests."], "caution": "Some of these results are doubtful; see the notes after them.", "values": {"conductivity_W_per_m_K": 0.4, "conductivity_by_axis_W_per_m_K": {"a": 0.39, "b": 0.39, "c": 0.43}, "isotopically_pure_conductivity_W_per_m_K": 0.4, "conductivity_in_100_nm_grains_W_per_m_K": 0.39, "conductivity_by_axis_within_one_100_nm_grain_W_per_m_K": {"a": 0.38, "b": 0.38, "c": 0.42}, "frequency_below_which_heat_is_carried_in_100_nm_grains_cm-1": {"50%": 23, "90%": 407}, "percent_of_heat_by_the_lowest_three_branches_in_100_nm_grains": 57, "lattice_thermal_diffusivity_mm2_per_s": 0.22, "isochoric_heat_capacity_MJ_per_m3_K": 1.84, "heat_carriers": {"median_free_path_nm": 3.3, "median_speed_km_per_s": 1.3, "median_lifetime_ps": 2.9, "percent_of_heat_capacity_that_carries_half_the_heat": 1.1}, "frequency_below_which_heat_is_carried_cm-1": {"50%": 23, "90%": 403}, "percent_of_heat_by_frequency_cm-1": {"0 to 100": 87, "100 to 200": 1, "200 to 300": 1, "300 to 400": 0, "400 to 500": 5, "500 to 600": 2, "over 600": 4}, "percent_of_heat_by_branch": {"1": 20, "2": 31, "3": 9, "4": 7, "5": 6, "6": 1, "7 to 99": 27}, "modes_that_carry_the_most_heat": [{"branch": 2, "at": "q = (1/5, 0, 0)", "equivalent_wavevectors": 4, "frequency_cm-1": 8, "speed_km_per_s": 1.5, "lifetime_ps": 22, "percent_of_heat": 7.9}, {"branch": 1, "at": "q = (1/5, 0, 1/3)", "equivalent_wavevectors": 8, "frequency_cm-1": 13, "speed_km_per_s": 1.4, "lifetime_ps": 8.8, "percent_of_heat": 5.4}, {"branch": 4, "at": "q = (1/5, 1/5, 0)", "equivalent_wavevectors": 4, "frequency_cm-1": 23, "speed_km_per_s": 2.1, "lifetime_ps": 6.1, "percent_of_heat": 3.8}, {"branch": 2, "at": "q = (1/5, 1/5, 0)", "equivalent_wavevectors": 4, "frequency_cm-1": 13, "speed_km_per_s": 1.6, "lifetime_ps": 8.9, "percent_of_heat": 3.3}, {"branch": 2, "at": "q = (1/5, 0, 1/3)", "equivalent_wavevectors": 8, "frequency_cm-1": 13, "speed_km_per_s": 1.3, "lifetime_ps": 5.9, "percent_of_heat": 3.0}, {"branch": 3, "at": "q = (0, 0, 1/3)", "equivalent_wavevectors": 2, "frequency_cm-1": 22, "speed_km_per_s": 2.2, "lifetime_ps": 4.1, "percent_of_heat": 2.1}, {"branch": 1, "at": "q = (1/5, 1/5, 1/3)", "equivalent_wavevectors": 8, "frequency_cm-1": 13, "speed_km_per_s": 1.0, "lifetime_ps": 6.1, "percent_of_heat": 1.8}, {"branch": 3, "at": "q = (1/5, 0, 0)", "equivalent_wavevectors": 4, "frequency_cm-1": 17, "speed_km_per_s": 2.4, "lifetime_ps": 1.9, "percent_of_heat": 1.8}], "heat_capacity_weighted_anharmonic_linewidth_percent_of_frequency": 6.7, "cubic_forces_at_classical_thermal_displacements_percent_of_harmonic": 23, "four_phonon_percent_of_heat_carrying_phonons_scattering": 19, "tunnelling_percent_of_conductivity": 59}, "structure": {"cell": {"a": 9.955, "c": 14.011}, "sites": [["Cs", "16i", 0.0819, 0.2842, 0.3511], ["Ta", "4e", 0, 0, 0.167], ["Ta", "8h", 0.108, 0.2125, 0], ["O", "2a", 0, 0, 0], ["O", "4e", 0, 0, 0.2966], ["O", "8h", 0.0826, 0.7377, 0], ["O", "8h", 0.2039, 0.3671, 0], ["O", "16i", 0.0913, 0.1745, 0.1395]], "relaxed_in": "r²SCAN", "starting_structure": "a measured one from the Crystallography Open Database"}, "ground_state": {"method": "r²SCAN", "program": "dft", "energy_above_hull_meV_per_atom": 0, "magnetic_order": "none"}, "notes_on_the_results": {"notes": ["The conductivity would be 14% higher without four-phonon scattering, and unchanged in the relaxation-time approximation.", "Our own correction for the longest sound waves, which phono3py's mesh samples poorly, gives 6% of the conductivity.", "The grains' walls are taken to scatter every phonon. The conductivity in grains includes 0.24 W/(m K) of tunnelling, which was calculated again with the walls' scattering added to the modes' widths. The values by axis within one grain include tunnelling.", "Tunnelling isn't calculated again for the mean values without four-phonon scattering and with one isotope of each element, but is held at 0.24 W/(m K).", "By the fitted force constants, the lowest optical mode at Γ is 20 cm⁻¹, with 62% of its kinetic energy on Cs, 26% on Ta (13% on Ta1 and 12% on Ta2) and 12% on O; and the lowest mode of the waves that double the cell, at q = (1/2, 1/2, 0), is 9 cm⁻¹, with 61% of its kinetic energy on Cs, 26% on Ta (13% on Ta1 and 13% on Ta2) and 13% on O. Under 40 cm⁻¹ the fit can be off by tens of cm⁻¹, and can hide a weak instability. A mode can be low because its atoms are heavy, so these shares needn't show which atom is held most loosely.", "At 600 K its phonons are strongly damped. Heat then also shifts their frequencies, which is left out, and can change the value by a third or more.", "In its harmonic spectrum, by frozen waves, a mode at Γ or on the zone's boundary is too soft, beside the calculation's noise, to be sure of its frequency or that it's real."]}, "run_times": {"this_property": ["Drawing of randomly displaced supercells: 4 s on 4 vCPUs (Intel Xeon).", "r²SCAN single point, 48 runs: from 6 s (99 atoms, 2 k-points) to 40 s (165 atoms, 2 k-points) on 16 vCPUs, summing to 17 min.", "r²SCAN DFPT permittivity and Born charges with their ground state (33 atoms, 16 k-points, further k-points of its own for the field's response): 14 s on 16 vCPUs (AMD EPYC).", "phono3py and FourPhonon, phonon Boltzmann transport with three-phonon scattering and randomly sampled four-phonon processes, after a fit of force constants to given forces (33 atoms, 150 three-phonon q-points): 6.0 min on 16 vCPUs (AMD EPYC).", "Together these used 6.2 vCPU-hours."]}}